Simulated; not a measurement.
{"material": "amorphous Al₀.₈Hf₀.₂O₁.₆ on 4H-SiC", "family": "amorphous insulators on GaN and silicon carbide", "design": {"channel": "4H-SiC", "host": "Al", "guest": "Hf", "share": 0.2, "nitrogen": 0}, "what": "one periodic stack of amorphous Al₀.₈Hf₀.₂O₁.₆ and 4H-SiC(0001), with two interfaces", "formula": "Al32Hf8C120H24O76Si120", "method": "Quenched from the melt with the learned potential PET-MAD, and partly relaxed in r²SCAN with the channel's inner planes held. The barriers use this stack's line-up, HSE06 edges for the channel, and dielectric-dependent PBE0 edges for the vibrating glass. The channel is two mirrored halves, whose backs are capped with hydrogen and face each other across a gap.", "check_against_measurements": {"summary": "Barriers for holes were compared with 18 photoemission values from three groups, mostly of simple oxides on GaN. A change of insulator within one group's values was 0.63 eV off, against 1.03 eV for predicting no change, but among the metal oxides alone it was hardly better than predicting no change. Barriers for electrons failed the same check (1.6 eV off, no better than no change), and oxynitrides, the interface's own dipole and the other properties are unchecked.", "properties": {"barrier for holes": {"bar": "missed, with an error in a change of 0.63 eV, where 0.5 was allowed and predicting no change gives 1.03", "least_change_taken_as_resolved": "0.65 eV"}}, "failed": {"barrier for electrons": "an error in a change of 1.63 eV, against a bar of 0.50 and 1.60 for predicting no change"}}, "known_limit": "Against 12 measured cases on GaN and SiC, ten of this method's conduction edges were within about 0.8 eV, as often high as low. MgO's was about 3 eV too low, and that of an oxide of Al and Ti 1.5 eV too high. So a change in the barrier for electrons between insulators was no better than predicting none.", "caveats": ["By our own rule, a cell is partly crystallised if its cations' strongest Bragg peak is over half a perfect crystal's. Glassy ones have 0.15 to 0.4 of it, and some lie between.", "The hybrid's gaps of these glasses can miss those of real films by about 2 eV either way. Silica's is 9.9 eV against a measured 8.9 (Afanas'ev and Stesmans, 2000), and MgO's barriers on GaN are 2.3 eV for holes and 0.1 for electrons, against a measured 1.2 and 2.8 (Supardan and colleagues, 2019)."], "against_photoemission": "This very pair wasn't compared. In the check's Al₂O₃ on 4H-SiC, the insulator's conduction edge over the channel's valence edge is 0.82 eV below one group's measured value, and the barrier for holes is 0.71 eV above one group's measured value. This design may miss by another amount.", "quench_ps": 13.8, "partly_crystallised": false, "strongest_bragg_peak_of_the_cations": 0.206, "barriers_ev": {"electrons": 1.048, "holes": 2.889}, "r2scan_gap_at_one_k_point_ev": 2.923, "largest_force_left_ev_angstrom": 0.058, "structure_from_learned_potential": {"lattice_angstrom": [[9.228, 5.328, 0.0], [-9.228, 5.328, 0.0], [0.0, 0.0, 42.898]], "sites_fractional": [["Si", 0.0063, 0.5047, 0.6381], ["Si", 0.1662, 0.8359, 0.6397], ["Si", 0.0083, 0.0058, 0.64], ["Si", 0.1696, 0.3363, 0.6379], ["Si", 0.3378, 0.6696, 0.6379], ["Si", 0.3396, 0.1689, 0.6402], ["Si", 0.5035, 0.5033, 0.6397], ["Si", 0.6715, 0.835, 0.6396], ["Si", 0.5011, 0.0034, 0.6378], ["Si", 0.6673, 0.3332, 0.6403], ["Si", 0.8367, 0.6715, 0.639], ["Si", 0.8344, 0.1715, 0.6396], ["C", 0.1726, 0.6724, 0.6241], ["C", 0.3343, 0.001, 0.6243], ["C", 0.1722, 0.1703, 0.6247], ["C", 0.3367, 0.5031, 0.6242], ["C", 0.5049, 0.837, 0.6247], ["C", 0.503, 0.3371, 0.6248], ["C", 0.6691, 0.6689, 0.6245], ["C", 0.8376, 0.0029, 0.626], ["C", 0.6673, 0.1683, 0.6239], ["C", 0.8351, 0.502, 0.6256], ["C", 0.0016, 0.8368, 0.6241], ["C", 0.0024, 0.3353, 0.6239], ["Si", 0.1678, 0.668, 0.5801], ["Si", 0.3332, 0.0002, 0.5803], ["Si", 0.1677, 0.167, 0.5804], ["Si", 0.3338, 0.5002, 0.58], ["Si", 0.5009, 0.8342, 0.5801], ["Si", 0.5004, 0.3339, 0.5807], ["Si", 0.6671, 0.6669, 0.5803], ["Si", 0.8341, 0.0003, 0.5809], ["Si", 0.6665, 0.167, 0.5801], ["Si", 0.8331, 0.5001, 0.5808], ["Si", 0.0002, 0.834, 0.5803], ["Si", 0.0001, 0.3333, 0.5801], ["C", 0.1667, 0.5, 0.5656], ["C", 0.3333, 0.8333, 0.5656], ["C", 0.1667, 1.0, 0.5656], ["C", 0.3333, 0.3333, 0.5656], ["C", 0.5, 0.6667, 0.5656], ["C", 0.5, 0.1667, 0.5656], ["C", 0.6667, 0.5, 0.5656], ["C", 0.8333, 0.8333, 0.5656], ["C", 0.6667, 1.0, 0.5656], ["C", 0.8333, 0.3333, 0.5656], ["C", 0.0, 0.6667, 0.5656], ["C", 0.0, 0.1667, 0.5656], ["Si", 0.1667, 0.5, 0.5214], ["Si", 0.3333, 0.8333, 0.5214], ["Si", 0.1667, 1.0, 0.5214], ["Si", 0.3333, 0.3333, 0.5214], ["Si", 0.5, 0.6667, 0.5214], ["Si", 0.5, 0.1667, 0.5214], ["Si", 0.6667, 0.5, 0.5214], ["Si", 0.8333, 0.8333, 0.5214], ["Si", 0.6667, 1.0, 0.5214], ["Si", 0.8333, 0.3333, 0.5214], ["Si", 0.0, 0.6667, 0.5214], ["Si", 0.0, 0.1667, 0.5214], ["C", 0.1667, 0.6667, 0.5067], ["C", 0.3333, 0.0, 0.5067], ["C", 0.1667, 0.1667, 0.5067], ["C", 0.3333, 0.5, 0.5067], ["C", 0.5, 0.8333, 0.5067], ["C", 0.5, 0.3333, 0.5067], ["C", 0.6667, 0.6667, 0.5067], ["C", 0.8333, 0.0, 0.5067], ["C", 0.6667, 0.1667, 0.5067], ["C", 0.8333, 0.5, 0.5067], ["C", 0.0, 0.8333, 0.5067], ["C", 0.0, 0.3333, 0.5067], ["Si", 0.1667, 0.6667, 0.4627], ["Si", 0.3333, 0.0, 0.4627], ["Si", 0.1667, 0.1667, 0.4627], ["Si", 0.3333, 0.5, 0.4627], ["Si", 0.5, 0.8333, 0.4627], ["Si", 0.5, 0.3333, 0.4627], ["Si", 0.6667, 0.6667, 0.4627], ["Si", 0.8333, 0.0, 0.4627], ["Si", 0.6667, 0.1667, 0.4627], ["Si", 0.8333, 0.5, 0.4627], ["Si", 0.0, 0.8333, 0.4627], ["Si", 0.0, 0.3333, 0.4627], ["C", 1.0, 0.5, 0.4482], ["C", 0.1667, 0.8333, 0.4482], ["C", 0.0, 0.0, 0.4482], ["C", 0.1667, 0.3333, 0.4482], ["C", 0.3333, 0.6667, 0.4482], ["C", 0.3333, 0.1667, 0.4482], ["C", 0.5, 0.5, 0.4482], ["C", 0.6667, 0.8333, 0.4482], ["C", 0.5, 1.0, 0.4482], ["C", 0.6667, 0.3333, 0.4482], ["C", 0.8333, 0.6667, 0.4482], ["C", 0.8333, 0.1667, 0.4482], ["Si", 1.0, 0.5, 0.404], ["Si", 0.1667, 0.8333, 0.404], ["Si", 0.0, 0.0, 0.404], ["Si", 0.1667, 0.3333, 0.404], ["Si", 0.3333, 0.6667, 0.404], ["Si", 0.3333, 0.1667, 0.404], ["Si", 0.5, 0.5, 0.404], ["Si", 0.6667, 0.8333, 0.404], ["Si", 0.5, 1.0, 0.404], ["Si", 0.6667, 0.3333, 0.404], ["Si", 0.8333, 0.6667, 0.404], ["Si", 0.8333, 0.1667, 0.404], ["C", 0.1667, 0.6667, 0.3893], ["C", 0.3333, 0.0, 0.3893], ["C", 0.1667, 0.1667, 0.3893], ["C", 0.3333, 0.5, 0.3893], ["C", 0.5, 0.8333, 0.3893], ["C", 0.5, 0.3333, 0.3893], ["C", 0.6667, 0.6667, 0.3893], ["C", 0.8333, 0.0, 0.3893], ["C", 0.6667, 0.1667, 0.3893], ["C", 0.8333, 0.5, 0.3893], ["C", 0.0, 0.8333, 0.3893], ["C", 0.0, 0.3333, 0.3893], ["H", 0.1667, 0.6667, 0.3644], ["H", 0.3333, 0.0, 0.3644], ["H", 0.1667, 0.1667, 0.3644], ["H", 0.3333, 0.5, 0.3644], ["H", 0.5, 0.8333, 0.3644], ["H", 0.5, 0.3333, 0.3644], ["H", 0.6667, 0.6667, 0.3644], ["H", 0.8333, 0.0, 0.3644], ["H", 0.6667, 0.1667, 0.3644], ["H", 0.8333, 0.5, 0.3644], ["H", 0.0, 0.8333, 0.3644], ["H", 0.0, 0.3333, 0.3644], ["Si", 0.9917, 0.4966, 0.9982], ["Si", 0.1682, 0.8349, 0.9989], ["Si", 0.003, 0.0077, 0.9967], ["Si", 0.1676, 0.3338, 1.0], ["Si", 0.3272, 0.6622, 0.9992], ["Si", 0.3348, 0.1643, 0.0001], ["Si", 0.4943, 0.4958, 0.0021], ["Si", 0.6605, 0.8327, 1.0], ["Si", 0.4977, 0.004, 0.0026], ["Si", 0.6634, 0.3371, 0.0004], ["Si", 0.8274, 0.6684, 0.9992], ["Si", 0.8247, 0.1638, 0.9992], ["C", 0.1603, 0.6632, 0.0133], ["C", 0.3306, 0.9993, 0.016], ["C", 0.1681, 0.1676, 0.014], ["C", 0.3306, 0.4997, 0.0157], ["C", 0.4953, 0.8329, 0.0144], ["C", 0.4971, 0.3317, 0.0157], ["C", 0.6622, 0.6674, 0.0144], ["C", 0.8306, 0.9998, 0.0129], ["C", 0.6656, 0.1711, 0.0154], ["C", 0.8308, 0.5031, 0.0142], ["C", 0.9978, 0.8357, 0.012], ["C", 0.9957, 0.331, 0.0128], ["Si", 0.1652, 0.6658, 0.0579], ["Si", 0.3325, 0.9999, 0.0593], ["Si", 0.167, 0.1666, 0.0582], ["Si", 0.3327, 0.4998, 0.0591], ["Si", 0.499, 0.8328, 0.0587], ["Si", 0.4992, 0.3326, 0.0592], ["Si", 0.6662, 0.6672, 0.0588], ["Si", 0.8332, 0.0001, 0.058], ["Si", 0.667, 0.1679, 0.0591], ["Si", 0.8334, 0.5009, 0.0585], ["Si", 0.9997, 0.8341, 0.0575], ["Si", 0.9991, 0.333, 0.058], ["C", 0.1667, 0.5, 0.0732], ["C", 0.3333, 0.8333, 0.0732], ["C", 0.1667, 1.0, 0.0732], ["C", 0.3333, 0.3333, 0.0732], ["C", 0.5, 0.6667, 0.0732], ["C", 0.5, 0.1667, 0.0732], ["C", 0.6667, 0.5, 0.0732], ["C", 0.8333, 0.8333, 0.0732], ["C", 0.6667, 1.0, 0.0732], ["C", 0.8333, 0.3333, 0.0732], ["C", 0.0, 0.6667, 0.0732], ["C", 0.0, 0.1667, 0.0732], ["Si", 0.1667, 0.5, 0.1174], ["Si", 0.3333, 0.8333, 0.1174], ["Si", 0.1667, 1.0, 0.1174], ["Si", 0.3333, 0.3333, 0.1174], ["Si", 0.5, 0.6667, 0.1174], ["Si", 0.5, 0.1667, 0.1174], ["Si", 0.6667, 0.5, 0.1174], ["Si", 0.8333, 0.8333, 0.1174], ["Si", 0.6667, 1.0, 0.1174], ["Si", 0.8333, 0.3333, 0.1174], ["Si", 0.0, 0.6667, 0.1174], ["Si", 0.0, 0.1667, 0.1174], ["C", 0.1667, 0.6667, 0.1321], ["C", 0.3333, 0.0, 0.1321], ["C", 0.1667, 0.1667, 0.1321], ["C", 0.3333, 0.5, 0.1321], ["C", 0.5, 0.8333, 0.1321], ["C", 0.5, 0.3333, 0.1321], ["C", 0.6667, 0.6667, 0.1321], ["C", 0.8333, 0.0, 0.1321], ["C", 0.6667, 0.1667, 0.1321], ["C", 0.8333, 0.5, 0.1321], ["C", 0.0, 0.8333, 0.1321], ["C", 0.0, 0.3333, 0.1321], ["Si", 0.1667, 0.6667, 0.1761], ["Si", 0.3333, 0.0, 0.1761], ["Si", 0.1667, 0.1667, 0.1761], ["Si", 0.3333, 0.5, 0.1761], ["Si", 0.5, 0.8333, 0.1761], ["Si", 0.5, 0.3333, 0.1761], ["Si", 0.6667, 0.6667, 0.1761], ["Si", 0.8333, 0.0, 0.1761], ["Si", 0.6667, 0.1667, 0.1761], ["Si", 0.8333, 0.5, 0.1761], ["Si", 0.0, 0.8333, 0.1761], ["Si", 0.0, 0.3333, 0.1761], ["C", 1.0, 0.5, 0.1906], ["C", 0.1667, 0.8333, 0.1906], ["C", 0.0, 0.0, 0.1906], ["C", 0.1667, 0.3333, 0.1906], ["C", 0.3333, 0.6667, 0.1906], ["C", 0.3333, 0.1667, 0.1906], ["C", 0.5, 0.5, 0.1906], ["C", 0.6667, 0.8333, 0.1906], ["C", 0.5, 1.0, 0.1906], ["C", 0.6667, 0.3333, 0.1906], ["C", 0.8333, 0.6667, 0.1906], ["C", 0.8333, 0.1667, 0.1906], ["Si", 1.0, 0.5, 0.2348], ["Si", 0.1667, 0.8333, 0.2348], ["Si", 0.0, 0.0, 0.2348], ["Si", 0.1667, 0.3333, 0.2348], ["Si", 0.3333, 0.6667, 0.2348], ["Si", 0.3333, 0.1667, 0.2348], ["Si", 0.5, 0.5, 0.2348], ["Si", 0.6667, 0.8333, 0.2348], ["Si", 0.5, 1.0, 0.2348], ["Si", 0.6667, 0.3333, 0.2348], ["Si", 0.8333, 0.6667, 0.2348], ["Si", 0.8333, 0.1667, 0.2348], ["C", 0.1667, 0.6667, 0.2495], ["C", 0.3333, 0.0, 0.2495], ["C", 0.1667, 0.1667, 0.2495], ["C", 0.3333, 0.5, 0.2495], ["C", 0.5, 0.8333, 0.2495], ["C", 0.5, 0.3333, 0.2495], ["C", 0.6667, 0.6667, 0.2495], ["C", 0.8333, 0.0, 0.2495], ["C", 0.6667, 0.1667, 0.2495], ["C", 0.8333, 0.5, 0.2495], ["C", 0.0, 0.8333, 0.2495], ["C", 0.0, 0.3333, 0.2495], ["H", 0.1667, 0.6667, 0.2744], ["H", 0.3333, 0.0, 0.2744], ["H", 0.1667, 0.1667, 0.2744], ["H", 0.3333, 0.5, 0.2744], ["H", 0.5, 0.8333, 0.2744], ["H", 0.5, 0.3333, 0.2744], ["H", 0.6667, 0.6667, 0.2744], ["H", 0.8333, 0.0, 0.2744], ["H", 0.6667, 0.1667, 0.2744], ["H", 0.8333, 0.5, 0.2744], ["H", 0.0, 0.8333, 0.2744], ["H", 0.0, 0.3333, 0.2744], ["O", 0.9822, 0.9886, 0.8977], ["Hf", 0.5632, 0.5959, 0.8757], ["Al", 0.2853, 0.1029, 0.7607], ["Al", 0.3521, 0.2227, 0.8819], ["Al", 0.0245, 0.2136, 0.8035], ["O", 0.7763, 0.3854, 0.7922], ["O", 0.6598, 0.3547, 0.9618], ["O", 0.3373, 0.9601, 0.7593], ["O", 0.3, 0.3517, 0.7246], ["O", 0.2707, 0.2557, 0.9138], ["O", 0.9221, 0.6476, 0.903], ["O", 0.921, 0.0491, 0.7827], ["O", 0.9098, 0.7003, 0.7878], ["O", 0.72, 0.7624, 0.9033], ["O", 0.1945, 0.8518, 0.9619], ["Al", 0.1381, 0.54, 0.8671], ["O", 0.9178, 0.408, 0.7294], ["O", 0.3484, 0.2695, 0.7825], ["Al", 0.6323, 0.6531, 0.9387], ["O", 0.6966, 0.2984, 0.8551], ["O", 0.133, 0.0532, 0.7338], ["O", 0.4536, 0.5998, 0.9176], ["O", 0.1506, 0.9903, 0.792], ["Al", 0.3352, 0.9719, 0.9371], ["Al", 0.9465, 0.0044, 0.7444], ["O", 0.3547, 0.163, 0.6778], ["O", 0.9545, 0.4721, 0.9596], ["O", 0.7795, 0.9096, 0.8422], ["O", 0.9616, 0.4786, 0.8522], ["Al", 0.8217, 0.4918, 0.8751], ["Al", 0.8382, 0.2238, 0.7156], ["O", 0.0031, 0.2531, 0.9138], ["O", 0.4694, 0.9732, 0.8543], ["Al", 0.7539, 0.9818, 0.8058], ["O", 0.4469, 0.898, 0.9181], ["O", 0.6519, 0.139, 0.7306], ["Hf", 0.8565, 0.5207, 0.7583], ["O", 0.0178, 0.0354, 0.9595], ["Al", 0.0057, 0.8332, 0.7006], ["O", 0.523, 0.6202, 0.7302], ["Al", 0.8106, 0.5159, 0.936], ["O", 0.3609, 0.6752, 0.6773], ["Al", 0.5337, 0.74, 0.7606], ["O", 0.5068, 0.0168, 0.9644], ["O", 0.5061, 0.5213, 0.6783], ["Hf", 0.1422, 0.8003, 0.7805], ["Al", 0.5085, 0.8443, 0.6934], ["O", 0.4962, 0.9958, 0.6778], ["Al", 0.1449, 0.038, 0.831], ["O", 0.0252, 0.5166, 0.6748], ["Al", 0.1994, 0.5287, 0.7672], ["O", 0.4784, 0.1893, 0.9067], ["O", 0.2181, 0.9308, 0.9027], ["Al", 0.2801, 0.4884, 0.9369], ["O", 0.8375, 0.6934, 0.6776], ["O", 0.1412, 0.2019, 0.8307], ["O", 0.8053, 0.3717, 0.91], ["O", 0.86, 0.1915, 0.8191], ["Al", 0.4951, 0.3243, 0.9397], ["O", 0.7957, 0.1523, 0.9602], ["O", 0.5099, 0.8548, 0.7341], ["O", 0.1463, 0.8324, 0.6772], ["Al", 0.8005, 0.9344, 0.8843], ["Al", 0.9034, 0.3099, 0.9338], ["O", 0.4953, 0.4854, 0.9636], ["Al", 0.828, 0.336, 0.8258], ["O", 0.5246, 0.627, 0.8299], ["O", 0.4177, 0.3847, 0.8594], ["O", 0.2528, 0.5284, 0.8388], ["O", 0.3751, 0.6464, 0.7839], ["Al", 0.5255, 0.0041, 0.757], ["O", 0.2022, 0.5401, 0.9057], ["Hf", 0.4882, 0.405, 0.7468], ["O", 0.7153, 0.0334, 0.9022], ["Al", 0.0795, 0.1488, 0.9254], ["O", 0.7374, 0.5837, 0.8534], ["O", 0.1848, 0.3435, 0.6765], ["O", 0.8281, 0.1802, 0.6765], ["O", 0.7015, 0.5258, 0.731], ["Hf", 0.7294, 0.6704, 0.8108], ["Al", 0.3701, 0.7216, 0.9017], ["Hf", 0.4072, 0.7564, 0.831], ["O", 0.4989, 0.7528, 0.8721], ["O", 0.7981, 0.6542, 0.9604], ["Al", 0.2661, 0.9069, 0.8594], ["O", 0.0683, 0.8679, 0.8521], ["Al", 0.337, 0.5069, 0.7005], ["O", 0.6556, 0.8236, 0.679], ["Hf", 0.3484, 0.4143, 0.8162], ["O", 0.2585, 0.8185, 0.8172], ["O", 0.9671, 0.1616, 0.7247], ["Hf", 0.5996, 0.124, 0.8819], ["Al", 0.6936, 0.6716, 0.7058], ["O", 0.1776, 0.3414, 0.962], ["O", 0.5786, 0.957, 0.7934], ["O", 0.3198, 0.6408, 0.9619], ["Al", 0.5117, 0.1691, 0.6987], ["O", 0.0774, 0.5852, 0.7771], ["O", 0.2196, 0.5535, 0.7262], ["Al", 0.0702, 0.5695, 0.712], ["O", 0.5705, 0.503, 0.7887], ["O", 0.2518, 0.734, 0.8699], ["Al", 0.6241, 0.9719, 0.9409], ["O", 0.1584, 0.3693, 0.7859], ["O", 0.6526, 0.3122, 0.6778], ["Al", 0.1415, 0.1923, 0.7049], ["O", 0.6245, 0.4879, 0.9155], ["O", 0.4512, 0.208, 0.7348], ["O", 0.693, 0.8051, 0.7832], ["O", 0.6484, 0.8275, 0.9602], ["O", 0.0355, 0.7077, 0.7295], ["O", 0.8568, 0.8343, 0.7253], ["Al", 0.0266, 0.843, 0.8936], ["O", 0.3623, 0.1623, 0.9619], ["O", 0.3089, 0.0966, 0.8517], ["O", 0.0339, 0.016, 0.6785]]}, "structure_after_r2scan": {"lattice_angstrom": [[9.228, 5.328, 0.0], [-9.228, 5.328, 0.0], [0.0, 0.0, 42.898]], "sites_fractional": [["Si", 0.0053, 0.5039, 0.6387], ["Si", 0.1659, 0.8348, 0.6394], ["Si", 0.0063, 0.0031, 0.6399], ["Si", 0.169, 0.3356, 0.6379], ["Si", 0.3359, 0.6681, 0.6383], ["Si", 0.333, 0.169, 0.6386], ["Si", 0.5028, 0.5036, 0.6393], ["Si", 0.6704, 0.835, 0.64], ["Si", 0.5004, 0.0028, 0.638], ["Si", 0.6639, 0.3306, 0.6397], ["Si", 0.8361, 0.6707, 0.6383], ["Si", 0.8342, 0.1709, 0.6408], ["C", 0.1713, 0.6711, 0.6241], ["C", 0.334, 0.0019, 0.6245], ["C", 0.168, 0.1689, 0.6239], ["C", 0.3355, 0.5025, 0.6241], ["C", 0.5032, 0.8364, 0.625], ["C", 0.5004, 0.3361, 0.6245], ["C", 0.6686, 0.6691, 0.6245], ["C", 0.8366, 0.0026, 0.6264], ["C", 0.6675, 0.167, 0.6242], ["C", 0.8336, 0.5004, 0.6258], ["C", 0.0013, 0.8356, 0.6237], ["C", 0.0014, 0.3347, 0.6246], ["Si", 0.1677, 0.6676, 0.5802], ["Si", 0.3334, 0.0003, 0.5803], ["Si", 0.1667, 0.1667, 0.5801], ["Si", 0.3335, 0.5002, 0.5801], ["Si", 0.5007, 0.8342, 0.5803], ["Si", 0.5, 0.3339, 0.5804], ["Si", 0.6671, 0.6671, 0.5803], ["Si", 0.834, 0.0003, 0.5812], ["Si", 0.6668, 0.1666, 0.5803], ["Si", 0.8329, 0.4997, 0.5808], ["Si", 0.0001, 0.8338, 0.5801], ["Si", 0.9999, 0.3331, 0.5805], ["C", 0.1667, 0.5, 0.5656], ["C", 0.3333, 0.8333, 0.5656], ["C", 0.1667, 1.0, 0.5656], ["C", 0.3333, 0.3333, 0.5656], ["C", 0.5, 0.6667, 0.5656], ["C", 0.5, 0.1667, 0.5656], ["C", 0.6667, 0.5, 0.5656], ["C", 0.8333, 0.8333, 0.5656], ["C", 0.6667, 1.0, 0.5656], ["C", 0.8333, 0.3333, 0.5656], ["C", 0.0, 0.6667, 0.5656], ["C", 0.0, 0.1667, 0.5656], ["Si", 0.1667, 0.5, 0.5214], ["Si", 0.3333, 0.8333, 0.5214], ["Si", 0.1667, 1.0, 0.5214], ["Si", 0.3333, 0.3333, 0.5214], ["Si", 0.5, 0.6667, 0.5214], ["Si", 0.5, 0.1667, 0.5214], ["Si", 0.6667, 0.5, 0.5214], ["Si", 0.8333, 0.8333, 0.5214], ["Si", 0.6667, 1.0, 0.5214], ["Si", 0.8333, 0.3333, 0.5214], ["Si", 0.0, 0.6667, 0.5214], ["Si", 0.0, 0.1667, 0.5214], ["C", 0.1667, 0.6667, 0.5067], ["C", 0.3333, 0.0, 0.5067], ["C", 0.1667, 0.1667, 0.5067], ["C", 0.3333, 0.5, 0.5067], ["C", 0.5, 0.8333, 0.5067], ["C", 0.5, 0.3333, 0.5067], ["C", 0.6667, 0.6667, 0.5067], ["C", 0.8333, 0.0, 0.5067], ["C", 0.6667, 0.1667, 0.5067], ["C", 0.8333, 0.5, 0.5067], ["C", 0.0, 0.8333, 0.5067], ["C", 0.0, 0.3333, 0.5067], ["Si", 0.1667, 0.6667, 0.4627], ["Si", 0.3333, 0.0, 0.4627], ["Si", 0.1667, 0.1667, 0.4627], ["Si", 0.3333, 0.5, 0.4627], ["Si", 0.5, 0.8333, 0.4627], ["Si", 0.5, 0.3333, 0.4627], ["Si", 0.6667, 0.6667, 0.4627], ["Si", 0.8333, 0.0, 0.4627], ["Si", 0.6667, 0.1667, 0.4627], ["Si", 0.8333, 0.5, 0.4627], ["Si", 0.0, 0.8333, 0.4627], ["Si", 0.0, 0.3333, 0.4627], ["C", 1.0, 0.5, 0.4482], ["C", 0.1667, 0.8333, 0.4482], ["C", 0.0, 0.0, 0.4482], ["C", 0.1667, 0.3333, 0.4482], ["C", 0.3333, 0.6667, 0.4482], ["C", 0.3333, 0.1667, 0.4482], ["C", 0.5, 0.5, 0.4482], ["C", 0.6667, 0.8333, 0.4482], ["C", 0.5, 1.0, 0.4482], ["C", 0.6667, 0.3333, 0.4482], ["C", 0.8333, 0.6667, 0.4482], ["C", 0.8333, 0.1667, 0.4482], ["Si", 1.0, 0.5, 0.404], ["Si", 0.1667, 0.8333, 0.404], ["Si", 0.0, 0.0, 0.404], ["Si", 0.1667, 0.3333, 0.404], ["Si", 0.3333, 0.6667, 0.404], ["Si", 0.3333, 0.1667, 0.404], ["Si", 0.5, 0.5, 0.404], ["Si", 0.6667, 0.8333, 0.404], ["Si", 0.5, 1.0, 0.404], ["Si", 0.6667, 0.3333, 0.404], ["Si", 0.8333, 0.6667, 0.404], ["Si", 0.8333, 0.1667, 0.404], ["C", 0.1667, 0.6667, 0.3893], ["C", 0.3333, 0.0, 0.3893], ["C", 0.1667, 0.1667, 0.3893], ["C", 0.3333, 0.5, 0.3893], ["C", 0.5, 0.8333, 0.3893], ["C", 0.5, 0.3333, 0.3893], ["C", 0.6667, 0.6667, 0.3893], ["C", 0.8333, 0.0, 0.3893], ["C", 0.6667, 0.1667, 0.3893], ["C", 0.8333, 0.5, 0.3893], ["C", 0.0, 0.8333, 0.3893], ["C", 0.0, 0.3333, 0.3893], ["H", 0.1667, 0.6667, 0.3644], ["H", 0.3333, 0.0, 0.3644], ["H", 0.1667, 0.1667, 0.3644], ["H", 0.3333, 0.5, 0.3644], ["H", 0.5, 0.8333, 0.3644], ["H", 0.5, 0.3333, 0.3644], ["H", 0.6667, 0.6667, 0.3644], ["H", 0.8333, 0.0, 0.3644], ["H", 0.6667, 0.1667, 0.3644], ["H", 0.8333, 0.5, 0.3644], ["H", 0.0, 0.8333, 0.3644], ["H", 0.0, 0.3333, 0.3644], ["Si", 0.9918, 0.4925, 0.9984], ["Si", 0.1684, 0.8322, 0.9986], ["Si", 0.0019, 0.0037, 0.9969], ["Si", 0.1669, 0.3312, 1.0], ["Si", 0.3281, 0.6603, 0.9997], ["Si", 0.3349, 0.1621, 0.0006], ["Si", 0.4938, 0.4925, 0.0021], ["Si", 0.661, 0.828, 0.0001], ["Si", 0.4967, 0.9994, 0.0017], ["Si", 0.6628, 0.3332, 0.0007], ["Si", 0.8272, 0.6639, 0.9989], ["Si", 0.8239, 0.1594, 0.9992], ["C", 0.1604, 0.6608, 0.0132], ["C", 0.3306, 0.9961, 0.0158], ["C", 0.1673, 0.165, 0.014], ["C", 0.3305, 0.497, 0.0157], ["C", 0.4963, 0.8305, 0.0143], ["C", 0.4976, 0.33, 0.0161], ["C", 0.6624, 0.6636, 0.0143], ["C", 0.83, 0.9961, 0.0131], ["C", 0.6641, 0.1667, 0.0149], ["C", 0.831, 0.4997, 0.0142], ["C", 0.9976, 0.8323, 0.0117], ["C", 0.9949, 0.3273, 0.0129], ["Si", 0.165, 0.6653, 0.0579], ["Si", 0.3327, 0.9992, 0.0591], ["Si", 0.1669, 0.1662, 0.0582], ["Si", 0.3327, 0.4993, 0.0591], ["Si", 0.4992, 0.8325, 0.0586], ["Si", 0.4993, 0.3324, 0.0593], ["Si", 0.6661, 0.6665, 0.0587], ["Si", 0.833, 0.9994, 0.0579], ["Si", 0.6664, 0.167, 0.0589], ["Si", 0.8334, 0.5004, 0.0584], ["Si", 0.9997, 0.8333, 0.0573], ["Si", 0.9989, 0.3322, 0.058], ["C", 0.1667, 0.5, 0.0732], ["C", 0.3333, 0.8333, 0.0732], ["C", 0.1667, 1.0, 0.0732], ["C", 0.3333, 0.3333, 0.0732], ["C", 0.5, 0.6667, 0.0732], ["C", 0.5, 0.1667, 0.0732], ["C", 0.6667, 0.5, 0.0732], ["C", 0.8333, 0.8333, 0.0732], ["C", 0.6667, 1.0, 0.0732], ["C", 0.8333, 0.3333, 0.0732], ["C", 0.0, 0.6667, 0.0732], ["C", 0.0, 0.1667, 0.0732], ["Si", 0.1667, 0.5, 0.1174], ["Si", 0.3333, 0.8333, 0.1174], ["Si", 0.1667, 1.0, 0.1174], ["Si", 0.3333, 0.3333, 0.1174], ["Si", 0.5, 0.6667, 0.1174], ["Si", 0.5, 0.1667, 0.1174], ["Si", 0.6667, 0.5, 0.1174], ["Si", 0.8333, 0.8333, 0.1174], ["Si", 0.6667, 1.0, 0.1174], ["Si", 0.8333, 0.3333, 0.1174], ["Si", 0.0, 0.6667, 0.1174], ["Si", 0.0, 0.1667, 0.1174], ["C", 0.1667, 0.6667, 0.1321], ["C", 0.3333, 0.0, 0.1321], ["C", 0.1667, 0.1667, 0.1321], ["C", 0.3333, 0.5, 0.1321], ["C", 0.5, 0.8333, 0.1321], ["C", 0.5, 0.3333, 0.1321], ["C", 0.6667, 0.6667, 0.1321], ["C", 0.8333, 0.0, 0.1321], ["C", 0.6667, 0.1667, 0.1321], ["C", 0.8333, 0.5, 0.1321], ["C", 0.0, 0.8333, 0.1321], ["C", 0.0, 0.3333, 0.1321], ["Si", 0.1667, 0.6667, 0.1761], ["Si", 0.3333, 0.0, 0.1761], ["Si", 0.1667, 0.1667, 0.1761], ["Si", 0.3333, 0.5, 0.1761], ["Si", 0.5, 0.8333, 0.1761], ["Si", 0.5, 0.3333, 0.1761], ["Si", 0.6667, 0.6667, 0.1761], ["Si", 0.8333, 0.0, 0.1761], ["Si", 0.6667, 0.1667, 0.1761], ["Si", 0.8333, 0.5, 0.1761], ["Si", 0.0, 0.8333, 0.1761], ["Si", 0.0, 0.3333, 0.1761], ["C", 1.0, 0.5, 0.1906], ["C", 0.1667, 0.8333, 0.1906], ["C", 0.0, 0.0, 0.1906], ["C", 0.1667, 0.3333, 0.1906], ["C", 0.3333, 0.6667, 0.1906], ["C", 0.3333, 0.1667, 0.1906], ["C", 0.5, 0.5, 0.1906], ["C", 0.6667, 0.8333, 0.1906], ["C", 0.5, 1.0, 0.1906], ["C", 0.6667, 0.3333, 0.1906], ["C", 0.8333, 0.6667, 0.1906], ["C", 0.8333, 0.1667, 0.1906], ["Si", 1.0, 0.5, 0.2348], ["Si", 0.1667, 0.8333, 0.2348], ["Si", 0.0, 0.0, 0.2348], ["Si", 0.1667, 0.3333, 0.2348], ["Si", 0.3333, 0.6667, 0.2348], ["Si", 0.3333, 0.1667, 0.2348], ["Si", 0.5, 0.5, 0.2348], ["Si", 0.6667, 0.8333, 0.2348], ["Si", 0.5, 1.0, 0.2348], ["Si", 0.6667, 0.3333, 0.2348], ["Si", 0.8333, 0.6667, 0.2348], ["Si", 0.8333, 0.1667, 0.2348], ["C", 0.1667, 0.6667, 0.2495], ["C", 0.3333, 0.0, 0.2495], ["C", 0.1667, 0.1667, 0.2495], ["C", 0.3333, 0.5, 0.2495], ["C", 0.5, 0.8333, 0.2495], ["C", 0.5, 0.3333, 0.2495], ["C", 0.6667, 0.6667, 0.2495], ["C", 0.8333, 0.0, 0.2495], ["C", 0.6667, 0.1667, 0.2495], ["C", 0.8333, 0.5, 0.2495], ["C", 0.0, 0.8333, 0.2495], ["C", 0.0, 0.3333, 0.2495], ["H", 0.1667, 0.6667, 0.2744], ["H", 0.3333, 0.0, 0.2744], ["H", 0.1667, 0.1667, 0.2744], ["H", 0.3333, 0.5, 0.2744], ["H", 0.5, 0.8333, 0.2744], ["H", 0.5, 0.3333, 0.2744], ["H", 0.6667, 0.6667, 0.2744], ["H", 0.8333, 0.0, 0.2744], ["H", 0.6667, 0.1667, 0.2744], ["H", 0.8333, 0.5, 0.2744], ["H", 0.0, 0.8333, 0.2744], ["H", 0.0, 0.3333, 0.2744], ["O", 0.9807, 0.9676, 0.8977], ["Hf", 0.5638, 0.5675, 0.8744], ["Al", 0.2986, 0.1026, 0.7619], ["Al", 0.3434, 0.1915, 0.8835], ["Al", 0.0138, 0.1883, 0.8037], ["O", 0.8087, 0.3638, 0.7925], ["O", 0.6599, 0.3484, 0.9622], ["O", 0.3534, 0.9627, 0.7609], ["O", 0.3145, 0.3464, 0.7242], ["O", 0.2602, 0.2231, 0.9145], ["O", 0.9223, 0.6295, 0.9035], ["O", 0.9165, 0.0285, 0.7818], ["O", 0.9293, 0.6978, 0.7888], ["O", 0.7181, 0.7411, 0.9024], ["O", 0.1954, 0.8466, 0.9615], ["Al", 0.1393, 0.5217, 0.8678], ["O", 0.9185, 0.3994, 0.7301], ["O", 0.3718, 0.2779, 0.7835], ["Al", 0.632, 0.6415, 0.9382], ["O", 0.6959, 0.2746, 0.8558], ["O", 0.1473, 0.0483, 0.7339], ["O", 0.4563, 0.5931, 0.9169], ["O", 0.1616, 0.9861, 0.7918], ["Al", 0.337, 0.9515, 0.9356], ["Al", 0.9591, 0.0013, 0.7434], ["O", 0.3324, 0.1642, 0.6773], ["O", 0.9538, 0.4634, 0.9597], ["O", 0.7815, 0.8762, 0.8417], ["O", 0.9618, 0.453, 0.8539], ["Al", 0.8234, 0.4702, 0.876], ["Al", 0.8506, 0.214, 0.718], ["O", 0.9982, 0.2358, 0.913], ["O", 0.4687, 0.9554, 0.8537], ["Al", 0.7518, 0.9518, 0.8062], ["O", 0.4517, 0.8814, 0.9164], ["O", 0.6885, 0.1189, 0.7394], ["Hf", 0.8523, 0.5077, 0.7609], ["O", 0.0124, 0.0273, 0.9597], ["Al", 0.0094, 0.8257, 0.7], ["O", 0.5356, 0.6141, 0.7314], ["Al", 0.8113, 0.5025, 0.9369], ["O", 0.3598, 0.6725, 0.6776], ["Al", 0.5344, 0.7298, 0.7612], ["O", 0.5046, 0.0036, 0.9632], ["O", 0.5056, 0.5208, 0.6777], ["Hf", 0.1482, 0.792, 0.7776], ["Al", 0.5057, 0.8411, 0.6939], ["O", 0.4907, 0.9953, 0.6787], ["Al", 0.14, 0.0145, 0.8311], ["O", 0.0263, 0.5167, 0.6754], ["Al", 0.1963, 0.5063, 0.7668], ["O", 0.4738, 0.1638, 0.9078], ["O", 0.2185, 0.9082, 0.9016], ["Al", 0.2874, 0.4919, 0.9387], ["O", 0.8409, 0.6944, 0.6768], ["O", 0.131, 0.1756, 0.8311], ["O", 0.8037, 0.3564, 0.911], ["O", 0.8501, 0.154, 0.8221], ["Al", 0.4943, 0.3117, 0.9403], ["O", 0.795, 0.1436, 0.9601], ["O", 0.5015, 0.839, 0.7347], ["O", 0.152, 0.8338, 0.6769], ["Al", 0.8, 0.9114, 0.8836], ["Al", 0.9071, 0.2996, 0.9342], ["O", 0.4931, 0.4804, 0.9634], ["Al", 0.8303, 0.3077, 0.8278], ["O", 0.5233, 0.57, 0.826], ["O", 0.4046, 0.3568, 0.8627], ["O", 0.2481, 0.5077, 0.8384], ["O", 0.3731, 0.6239, 0.7833], ["Al", 0.5353, 0.9925, 0.7588], ["O", 0.2069, 0.5285, 0.9058], ["Hf", 0.5091, 0.4056, 0.7459], ["O", 0.7155, 0.0109, 0.9013], ["Al", 0.0728, 0.1301, 0.9247], ["O", 0.74, 0.5588, 0.8542], ["O", 0.1902, 0.3393, 0.6763], ["O", 0.8272, 0.1779, 0.678], ["O", 0.7102, 0.5141, 0.7258], ["Hf", 0.7442, 0.6561, 0.8114], ["Al", 0.3801, 0.7067, 0.8985], ["Hf", 0.4006, 0.7383, 0.8276], ["O", 0.4983, 0.7235, 0.8671], ["O", 0.7963, 0.6436, 0.9601], ["Al", 0.2643, 0.8858, 0.8584], ["O", 0.0648, 0.8451, 0.8519], ["Al", 0.3377, 0.497, 0.7001], ["O", 0.6541, 0.8253, 0.679], ["Hf", 0.3266, 0.3807, 0.8198], ["O", 0.2585, 0.8043, 0.8162], ["O", 0.9871, 0.1605, 0.7242], ["Hf", 0.5961, 0.0996, 0.8823], ["Al", 0.702, 0.6655, 0.7062], ["O", 0.1764, 0.342, 0.962], ["O", 0.5686, 0.9173, 0.7948], ["O", 0.3251, 0.6427, 0.9624], ["Al", 0.4856, 0.163, 0.6948], ["O", 0.0877, 0.5801, 0.7754], ["O", 0.2187, 0.5358, 0.726], ["Al", 0.0685, 0.5571, 0.7132], ["O", 0.656, 0.4925, 0.7828], ["O", 0.255, 0.7156, 0.8685], ["Al", 0.6268, 0.9593, 0.9407], ["O", 0.147, 0.3459, 0.7867], ["O", 0.636, 0.3019, 0.6769], ["Al", 0.1616, 0.1853, 0.7033], ["O", 0.6183, 0.4692, 0.9152], ["O", 0.4622, 0.203, 0.7336], ["O", 0.6907, 0.7785, 0.7839], ["O", 0.6499, 0.818, 0.9602], ["O", 0.043, 0.7038, 0.7292], ["O", 0.8652, 0.8286, 0.7253], ["Al", 0.0261, 0.8228, 0.8936], ["O", 0.3657, 0.1614, 0.9632], ["O", 0.3048, 0.0754, 0.8515], ["O", 0.0359, 0.0103, 0.6781]]}, "definitions": "The barrier for holes is the channel's valence edge less the insulator's, and that for electrons is the insulator's conduction edge less the channel's. By our own rule, the glass's valence edge passes over one filled level for every 20 anions, which in oxides usually puts it 0.2 to 0.7 eV under the highest, and with nitrogen can put it further. Its conduction edge passes over up to as many empty levels that are spread over fewer than ten atoms.", "run_times": ["r²SCAN and HSE06 on the channel's crystal (8 atoms): 8 s on 16 vCPUs (Intel Xeon).", "melt, quench and vibrations of the glass with PET-MAD, 6 runs (117 atoms): 940 to 1,363 s each on 4 vCPUs (Intel Xeon).", "r²SCAN relaxation of the glass in the DFT code, 6 runs (117 atoms): 84 to 136 s each on 16 vCPUs (AMD EPYC).", "levels of the glass in the DFT code, once with HSE06 and twice with dielectric-dependent PBE0, 6 runs (117 atoms): 218 to 411 s each on 16 vCPUs (AMD EPYC).", "melt and quench of the insulator on the channel with PET-MAD, 10 runs (284 atoms): 934 to 4,664 s each on 16 vCPUs (AMD EPYC, Intel Xeon).", "r²SCAN relaxation of the stack in the DFT code, 10 runs (380 atoms): 167 to 525 s each on 16 vCPUs (AMD EPYC)."]}